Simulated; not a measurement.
{"formula": "Ti6TaSn", "space_group": "Amm2", "property": "altermagnetism and spin splitting", "method": {"name": "r²SCAN", "program": "dft", "known_error": "Its classing of a given order agreed with a second analysis for all 137 antiferromagnets in our tests, so it is as sure as the calculated order and structure."}, "notes": ["The values leave out spin–orbit coupling."], "caution": "The crystal's structure or ground state is in some doubt; see the notes after the results.", "values": {"is_altermagnet": false, "largest_spin_moment_within_a_sphere_μB": 0.37}, "structure": {"cell": {"a": 4.719, "b": 6.017, "c": 10.008}, "sites": [["Ti", "2a", 0, 0, 0], ["Ti", "2b", 0.5, 0, 0.3136], ["Ti", "4d", 0, 0.2458, 0.2467], ["Ti", "4e", 0.5, 0.2467, 0.5614], ["Ta", "2a", 0, 0, 0.4904], ["Sn", "2b", 0.5, 0, 0.8154]], "relaxed_in": "r²SCAN", "starting_structure": "a calculated one from the Alexandria database"}, "ground_state": {"method": "r²SCAN", "program": "dft", "energy_above_hull_meV_per_atom": 104, "magnetic_order": "antiferromagnetic", "kind_of_order_is_decided_in_this_method": false}, "notes_on_the_results": {"notes": ["In the calculated order, spins are parallel out to 2.88 Å, and opposed in all of the Ti1–Ti3 pairs at 2.96 Å. That leaves out the Ti atoms with smaller moments. An element's sites are numbered as they come in the structure. The real crystal's pattern can be another.", "It isn't an altermagnet, since a translation takes one spin's atoms to the other's, which makes the two spins' bands the same at every k-point. None of the orders that were searched is one.", "The remaining notes are on the crystal's structure and ground state.", "The magnetic order is undecided, since the lowest states are too close to rank with confidence. DFT often gives a metal weak moments that the real one lacks, so this one's may not be real."]}}